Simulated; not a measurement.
{"formula": "CaBi2PdO6", "space_group": "R3", "property": "elastic stiffness", "method": {"name": "r²SCAN, from the stresses under strains of about 1% with the atoms relaxed, at 0 K", "program": "dft", "known_error": "In our tests of r²SCAN on semiconductors and insulators without moments, the bulk modulus was typically 6% from the measured one (167 crystals), and the shear modulus 4%, mostly too high (57)."}, "notes": ["The constants are the independent ones, in Voigt's notation, with x along a and y in the plane of a and b.", "The first three moduli are a polycrystal's, as Hill's means of Reuss's and Voigt's bounds, and they give the sound speeds and the Debye temperature. The hydrostatic bulk modulus is a single crystal's, in the limit of zero pressure. The minimum conductivity is Cahill's estimate of what vibrations alone would carry in the same solid fully disordered, at high temperature, and isn't the crystal's.", "An elastically stable crystal can still have unstable vibrations.", "The values leave out spin–orbit coupling.", "The remaining notes are on the crystal's structure and ground state.", "In our tests on compounds of Rh, Ir, Pd, Pt or Au with oxygen or a halogen, the gap in r²SCAN was typically 30 to 50% narrower than HSE06's, which may itself be too wide."], "caution": "Some of these results are doubtful; see the notes after them.", "values": {"bulk_modulus_GPa": 97.8, "shear_modulus_GPa": 21.8, "young_modulus_GPa": 60.8, "poisson_ratio": 0.4, "elastically_stable": true, "elastic_constants_GPa": {"C11": 156, "C12": 122, "C13": 62.5, "C33": 114, "C44": 41.6, "C14": -9.7, "C15": -18.0}, "density_g_per_cm3": 7.81, "hydrostatic_bulk_modulus_GPa": 93.2, "bulk_modulus_bounds_GPa": [93.2, 102], "shear_modulus_bounds_GPa": [11.6, 32.0], "universal_anisotropy_index": 8.9, "bulk_over_shear_modulus": 4.49, "young_moduli_along_x_y_z_GPa": [25.9, 25.9, 85.6], "linear_compressibilities_along_x_y_z_per_TPa": [2.14, 2.14, 6.45], "longitudinal_sound_speed_km_per_s": 4.03, "transverse_sound_speed_km_per_s": 1.67, "mean_sound_speed_km_per_s": 1.89, "debye_temperature_K": 233, "minimum_lattice_thermal_conductivity_W_per_m_K": 0.7}, "structure": {"cell": {"a": 5.8, "c": 14.47}, "sites": [["Ca", "3a", 0, 0, 0], ["Bi", "3a", 0, 0, 0.2189], ["Bi", "3a", 0, 0, 0.7254], ["Pd", "3a", 0, 0, 0.5151], ["O", "9b", 0.0062, 0.4121, 0.7779], ["O", "9b", 0.0457, 0.7636, 0.602]], "relaxed_in": "r²SCAN", "starting_structure": "a calculated one from the Alexandria database"}, "ground_state": {"method": "r²SCAN", "program": "dft", "energy_above_hull_meV_per_atom": 58, "magnetic_order": "none"}, "notes_on_the_results": {"notes": ["The crystal is so anisotropic that its polycrystal's shear modulus, and what follows from that, is only a rough guide."]}, "run_times": {"this_property": ["r²SCAN relaxation in a fixed cell for the elastic constants, 4 runs (10 atoms, 5×5×5 k-mesh, 6 steps): 20 to 22 s each on 16 vCPUs (AMD EPYC), summing to 82 s.", "r²SCAN relaxation in a fixed cell for the elastic constants (10 atoms, 5×5×5 k-mesh, 3 steps): 17 s on 4 vCPUs (AMD EPYC).", "Together these used 23 vCPU-minutes."]}}